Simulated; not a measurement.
{"formula": "Hf6CrAl2", "space_group": "P-62m", "property": "orbital make-up of the electronic states", "method": {"name": "r²SCAN, with Löwdin's projections of the states", "program": "our DFT code", "known_error": "In our tests on 61 crystals, our DFT code and VASP agreed within 0.05 eV on a centre and 1 point on a share nine times in ten, but another choice of orbitals often changes a share by 10 to 60% of itself, and typically moves a centre by 0.1 eV, or by 0.3 for an early metal's d and 0.7 for a metal's p."}, "notes": ["Our DFT code projects the states on free atoms' orbitals, made orthogonal by Löwdin's method, and our own script averages over energy, so counts and shares are approximate.", "A shell's centre is the mean energy of the middle 80% of its filled states, over all its element's atoms, and its marks are the means around their 10% and 90% points. Its count includes its share of the bonds, so a formally empty shell has one too.", "Energies are from the Fermi level, and states are counted down to −17 eV. A shell may have gaps between its marks, so its centre is a mean and needn't be a level. Weight in a distant band can pull a mark far out, and the centre too.", "Densities of states are of both spins, and are converged to about 5%, except beside narrow peaks and in dips. Those at the Fermi level are averaged over about 0.1 eV, so beside a steep edge they take in its tail.", "The rest of the states lies in shells that aren't named, such as most elements' outer s, or in no orbital, as between the atoms. Most metals' empty p shells aren't projected on, so their neighbours' counts and shares take in part of that weight.", "These states are calculated without spin–orbit coupling, which would split Hf 5d.", "The remaining notes are on the crystal's structure and ground state.", "r²SCAN puts the magnetic metals Cr, Fe and Co too low in energy beside many of their compounds, so one that has been made can seem unstable, most of all where that element is among its competing phases.", "r²SCAN can give a metal moments that are too large, or that the real one lacks, and can choose the wrong order."], "values": {"filled_shells": {"Hf 5d": {"electrons_per_atom": 3.0, "centre_eV": -1.59, "lower_mark_eV": -3.9, "upper_mark_eV": -0.3}, "Cr 3d": {"electrons_per_atom": 5.1, "centre_eV": -1.98, "lower_mark_eV": -2.9, "upper_mark_eV": -0.7}, "Al 3p": {"electrons_per_atom": 2.4, "centre_eV": -2.3, "lower_mark_eV": -5.2, "upper_mark_eV": -0.6}}, "states_at_the_fermi_level_per_eV_per_atom": 0.75, "mean_states_per_eV_per_atom_in_ranges_from_the_fermi_level": {"−1.5 to 0 eV": 1.1, "−0.3 to 0 eV": 0.81, "0 to 0.3 eV": 0.77, "0 to 1.5 eV": 0.71}, "shares_at_the_fermi_level_percent": {"Hf 5d": 72, "Al 3p": 8, "Cr 3d": 7, "the rest": 12}, "states_at_the_fermi_level_per_eV_per_atom_of_its_element": {"Hf 5d": 0.81, "Cr 3d": 0.5, "Al 3p": 0.28}}, "structure": {"cell": {"a": 7.873, "c": 3.356}, "sites": [["Hf", "3f", 0.3892, 0, 0], ["Hf", "3g", 0.7368, 0, 0.5], ["Cr", "1a", 0, 0, 0], ["Al", "2d", "1/3", "2/3", 0.5]], "relaxed_in": "r²SCAN", "starting_structure": "a calculated one from the Alexandria database"}, "ground_state": {"method": "r²SCAN", "program": "our DFT code", "energy_above_hull_meV_per_atom": 57, "magnetic_order": "antiferromagnetic"}, "notes_on_the_results": {"notes": ["Within 1.5 eV of the Fermi level the density of states, per eV and atom and averaged over about 0.1 eV, is highest (1.46) at −0.90 eV. It stays above half of that from −1.68 to +0.23 eV, which reaches beyond those 1.5 eV. Within 1.5 eV of the Fermi level it is lowest (0.39) at +0.45 eV."]}, "run_times": {"this_property": ["Our DFT code, r²SCAN single point with density of states (18 atoms, 6×6×6 k-mesh, 11×11×11 k-mesh for the density of states, spin-polarised): 13 min on 16 vCPUs (Intel Xeon)."]}}